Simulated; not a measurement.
{"formula": "AgSnF5", "space_group": "C2/c", "property": "Seebeck coefficient against doping and temperature", "of": {"carriers": "electrons"}, "method": {"name": "Boltzmann equation at a constant relaxation time, on r²SCAN's bands with spin–orbit coupling", "program": "The DFT code and BoltzTraP2 26.3.1", "known_error": "In our only tests with gaps over 1 eV in r²SCAN, on three oxides and TiCoSb, whose gaps reach 2.2 eV, it fell short of all 14 measured coefficients, typically by a third."}, "notes": ["BoltzTraP2 interpolated the bands from 117 k-points that symmetry leaves distinct, and misses further points near the edges by about 1 meV.", "Each mass is that of one parabolic band with as many electrons and the same conductivity or Seebeck coefficient.", "The values without an axis are for grains of all orientations side by side. In so low a symmetry the axes are the conductivity's principal ones, which are found anew at each doping and temperature.", "While one sign of carrier conducts, the coefficient depends on how the relaxation time changes with energy, and not on its length. The second set of values has scattering in proportion to the density of states, which in doped crystals missed measurements by more, nearly always falling short, and sometimes had the wrong sign.", "The highest power factor is sought among the dopings of 10¹⁷ to 10²¹ per cm³ that give the coefficient the carriers' own sign, and leave the Fermi level within 0.5 eV of the gap.", "Doping only moves the Fermi level in the static crystal's bands, which is crude at 10²¹ per cm³. Phonon drag and polarons are left out, and whether the crystal can be so doped or so heated isn't calculated.", "The remaining notes are on the crystal's structure and ground state.", "r²SCAN puts Cu's and Ag's filled d levels too high, so such a compound's gap is typically 1 to 2 eV too narrow, and can close."], "caution": "Some of these results are doubtful; see the notes after them.", "structure": {"cell": {"a": 9.198, "b": 6.723, "c": 8.168, "beta": 113.83}, "sites": [["Ag", "4e", 0, 0.4852, 0.25], ["Sn", "4a", 0, 0, 0], ["F", "4e", 0, 0.0305, 0.25], ["F", "8f", 0.0453, 0.2842, 1.003], ["F", "8f", 0.2248, 0.0605, 0.6089]], "relaxed_in": "r²SCAN", "starting_structure": "a calculated one from the Alexandria database"}, "values": {"net_doping_per_cm3": [1e+18, 1e+19, 1e+20, 1e+21], "seebeck_coefficient_microvolt_per_K": {"300 K": [-412, -220, -72, null], "600 K": [-501, -306, -129, null], "900 K": [-554, -357, -172, null]}, "seebeck_coefficient_with_scattering_by_density_of_states_microvolt_per_K": {"300 K": [-363, -178, -48, null], "600 K": [-454, -260, -94, null], "900 K": [-506, -310, -131, null]}, "seebeck_coefficient_by_axis_microvolt_per_K": {"best conducting": {"300 K": [-412, -221, -72, null], "600 K": [-502, -306, -129, null], "900 K": [-555, -358, -172, null]}, "second": {"300 K": [-412, -220, -72, null], "600 K": [-502, -306, -129, null], "900 K": [-554, -357, -172, null]}, "third": {"300 K": [-411, -220, -72, null], "600 K": [-501, -305, -129, null], "900 K": [-554, -356, -171, null]}}, "conductivity_over_relaxation_time_1e18_per_ohm_m_s": {"300 K": [0.053, 0.53, 5.1, null], "600 K": [0.052, 0.52, 5.1, null], "900 K": [0.051, 0.51, 5.0, null]}, "conductivity_over_relaxation_time_by_axis_1e18_per_ohm_m_s": {"best conducting": {"300 K": [0.054, 0.54, 5.3, null], "600 K": [0.053, 0.53, 5.3, null], "900 K": [0.053, 0.53, 5.2, null]}, "second": {"300 K": [0.053, 0.53, 5.2, null], "600 K": [0.052, 0.52, 5.1, null], "900 K": [0.051, 0.51, 5.0, null]}, "third": {"300 K": [0.051, 0.51, 5.0, null], "600 K": [0.05, 0.5, 4.9, null], "900 K": [0.049, 0.49, 4.8, null]}}, "fermi_level_above_the_conduction_band_bottom_eV": {"300 K": [-0.06, 0.01, 0.14, null], "600 K": [-0.17, -0.05, 0.13, null], "900 K": [-0.31, -0.12, 0.1, null]}, "conductivity_mass_in_electron_masses": {"300 K": [0.54, 0.54, 0.55, null], "600 K": [0.54, 0.54, 0.55, null], "900 K": [0.55, 0.55, 0.56, null]}, "seebeck_mass_in_electron_masses": {"300 K": [0.53, 0.53, 0.53, null], "600 K": [0.53, 0.53, 0.53, null], "900 K": [0.53, 0.53, 0.54, null]}, "highest_power_factor_over_relaxation_time_1e10_W_per_m_K2_s": {"300 K": 3.1, "600 K": 8.5, "900 K": 15}, "doping_at_that_power_factor_per_cm3": {"300 K": 4e+19, "600 K": 9e+19, "900 K": 2e+20}, "seebeck_coefficient_at_that_power_factor_microvolt_per_K": {"300 K": -128, "600 K": -134, "900 K": -135}, "gap_of_these_bands_eV": 1.76}, "ground_state": {"method": "r²SCAN", "program": "dft", "energy_above_hull_meV_per_atom": 2, "magnetic_order": "none"}, "notes_on_the_results": {"notes": ["The bands have a gap of 1.76 eV, against a gap of 1.84 eV without spin–orbit coupling.", "Within 0.3 eV of their bottom, the conduction bands have minima at Γ (one valley).", "A null Seebeck coefficient at one doping is where the Fermi level would lie over 0.5 eV beyond the gap, which wasn't calculated."]}, "run_times": {"this_property": ["r²SCAN+SOC single point with band energies, 3 runs (14 atoms, 48 k-points): from 10 s (bands at 14 k-points) to 21 s (bands at 55 k-points) on 16 vCPUs, summing to 43 s.", "BoltzTraP2, band interpolation and Boltzmann transport (14 atoms, 11 bands, 117 irreducible k-points): 4 s on 4 vCPUs (AMD EPYC).", "BoltzTraP2, band interpolation and search for valleys (14 atoms, 11 bands, 117 irreducible k-points): 2 s on 4 vCPUs (AMD EPYC).", "Together these used 12 vCPU-minutes."]}}